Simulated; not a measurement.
{"formula": "RbSbB2O6", "space_group": "Pmn2_1", "property": "Raman spectrum", "method": {"name": "harmonic modes at Γ, from force constants, Born charges and Raman tensors by perturbation theory in r²SCAN, with Placzek's formula for a powder's areas at 532 nm and 300 K, off resonance", "program": "The DFT code, with our own scripts for the modes, their symmetries and their areas", "known_error": "In our tests on 40 insulators, half of 110 measured Raman lines were met within 1.4%, and nine in ten within 7%; none of those crystals had an imaginary mode at Γ."}, "notes": ["Strongest means of largest area. Widths aren't calculated, and a narrow line may stand taller.", "A mode whose frequency is imaginary or zero has no Raman strength.", "Only a few kinds of bond are examined in naming a mode's motion, so it may also stretch others.", "A negative frequency is an imaginary one.", "Stability away from Γ wasn't calculated.", "The values leave out spin–orbit coupling.", "The remaining notes are on the crystal's structure and ground state.", "The gap in r²SCAN is typically 20 to 30% too narrow, by our tests."], "caution": "Some of these results are doubtful; see the notes after them.", "values": {"lines_allowed_by_symmetry": 57, "strongest_line_cm-1": null, "strongest_line_percent_of_area": null, "strongest_line_efficiency_1e-9_per_cm_per_sr": null, "total_efficiency_1e-9_per_cm_per_sr": null, "lines": [{"frequency_cm-1": -58, "symmetry": "A2", "area_percent_of_strongest": null, "kinetic_energy_and_motion": "O 70%, Rb 16%"}, {"frequency_cm-1": 60, "symmetry": "A1", "area_percent_of_strongest": null, "kinetic_energy_and_motion": "Rb 85%"}, {"frequency_cm-1": 68, "symmetry": "B2", "area_percent_of_strongest": null, "kinetic_energy_and_motion": "Rb 72%, Sb 16%"}, {"frequency_cm-1": 82, "symmetry": "B2", "area_percent_of_strongest": null, "kinetic_energy_and_motion": "Rb 91%"}, {"frequency_cm-1": 83, "symmetry": "A1", "area_percent_of_strongest": null, "kinetic_energy_and_motion": "Rb 69%, Sb 16%"}, {"frequency_cm-1": 86, "symmetry": "A2", "area_percent_of_strongest": null, "kinetic_energy_and_motion": "Rb 79%"}, {"frequency_cm-1": 90, "symmetry": "B1", "area_percent_of_strongest": null, "kinetic_energy_and_motion": "Rb 69%, O 15%"}, {"frequency_cm-1": 99, "symmetry": "A1", "area_percent_of_strongest": null, "kinetic_energy_and_motion": "Sb 68%, O 20%"}, {"frequency_cm-1": 129, "symmetry": "A1", "area_percent_of_strongest": null, "kinetic_energy_and_motion": "O 77%, B 15%"}, {"frequency_cm-1": 129, "symmetry": "B2", "area_percent_of_strongest": null, "kinetic_energy_and_motion": "O 80%"}, {"frequency_cm-1": 137, "symmetry": "B1", "area_percent_of_strongest": null, "kinetic_energy_and_motion": "O 88%"}, {"frequency_cm-1": 161, "symmetry": "A2", "area_percent_of_strongest": null, "kinetic_energy_and_motion": "O 58%, Sb 37%"}, {"frequency_cm-1": 164, "symmetry": "B2", "area_percent_of_strongest": null, "kinetic_energy_and_motion": "O 52%, Sb 47%"}, {"frequency_cm-1": 179, "symmetry": "A2", "area_percent_of_strongest": null, "kinetic_energy_and_motion": "O 89%; turns B₂O₅ groups"}, {"frequency_cm-1": 206, "symmetry": "B1", "area_percent_of_strongest": null, "kinetic_energy_and_motion": "O 89%; turns B₂O₅ groups"}, {"frequency_cm-1": 218, "symmetry": "A1", "area_percent_of_strongest": null, "kinetic_energy_and_motion": "O 90%; shifts B₂O₅ groups"}, {"frequency_cm-1": 218, "symmetry": "B2", "area_percent_of_strongest": null, "kinetic_energy_and_motion": "O 85%"}, {"frequency_cm-1": 220, "symmetry": "A1", "area_percent_of_strongest": null, "kinetic_energy_and_motion": "O 94%"}, {"frequency_cm-1": 234, "symmetry": "B1", "area_percent_of_strongest": null, "kinetic_energy_and_motion": "O 87%"}, {"frequency_cm-1": 234, "symmetry": "B2", "area_percent_of_strongest": null, "kinetic_energy_and_motion": "O 68%, Sb 26%"}, {"frequency_cm-1": 260, "symmetry": "A1", "area_percent_of_strongest": null, "kinetic_energy_and_motion": "O 75%, Sb 22%"}, {"frequency_cm-1": 269, "symmetry": "B1", "area_percent_of_strongest": null, "kinetic_energy_and_motion": "O 86%"}, {"frequency_cm-1": 279, "symmetry": "A2", "area_percent_of_strongest": null, "kinetic_energy_and_motion": "O 79%, Sb 18%"}, {"frequency_cm-1": 287, "symmetry": "A2", "area_percent_of_strongest": null, "kinetic_energy_and_motion": "O 76%, Sb 22%; bends B₂O₅ groups"}, {"frequency_cm-1": 291, "symmetry": "B2", "area_percent_of_strongest": null, "kinetic_energy_and_motion": "O 90%"}, {"frequency_cm-1": 301, "symmetry": "A1", "area_percent_of_strongest": null, "kinetic_energy_and_motion": "O 83%"}, {"frequency_cm-1": 331, "symmetry": "B2", "area_percent_of_strongest": null, "kinetic_energy_and_motion": "O 75%, Sb 23%"}, {"frequency_cm-1": 345, "symmetry": "A1", "area_percent_of_strongest": null, "kinetic_energy_and_motion": "O 84%; bends B₂O₅ groups"}, {"frequency_cm-1": 369, "symmetry": "B2", "area_percent_of_strongest": null, "kinetic_energy_and_motion": "O 72%, Sb 24%"}, {"frequency_cm-1": 374, "symmetry": "A2", "area_percent_of_strongest": null, "kinetic_energy_and_motion": "O 80%, B 18%"}, {"frequency_cm-1": 386, "symmetry": "B1", "area_percent_of_strongest": null, "kinetic_energy_and_motion": "O 72%, B 16%"}, {"frequency_cm-1": 516, "symmetry": "A2", "area_percent_of_strongest": null, "kinetic_energy_and_motion": "O 74%, B 24%; bends B₂O₅ groups"}, {"frequency_cm-1": 553, "symmetry": "B1", "area_percent_of_strongest": null, "kinetic_energy_and_motion": "O 65%, B 25%; stretches Sb–O"}, {"frequency_cm-1": 569, "symmetry": "A1", "area_percent_of_strongest": null, "kinetic_energy_and_motion": "O 78%; bends B₂O₅ groups"}, {"frequency_cm-1": 572, "symmetry": "B2", "area_percent_of_strongest": null, "kinetic_energy_and_motion": "O 82%, B 16%; bends B₂O₅ groups"}, {"frequency_cm-1": 650, "symmetry": "B1", "area_percent_of_strongest": null, "kinetic_energy_and_motion": "O 75%, B 24%; bends B₂O₅ groups"}, {"frequency_cm-1": 654, "symmetry": "A2", "area_percent_of_strongest": null, "kinetic_energy_and_motion": "O 60%, B 36%; bends B₂O₅ groups"}, {"frequency_cm-1": 662, "symmetry": "B1", "area_percent_of_strongest": null, "kinetic_energy_and_motion": "B 73%, O 26%; bends B₂O₅ groups"}, {"frequency_cm-1": 664, "symmetry": "A2", "area_percent_of_strongest": null, "kinetic_energy_and_motion": "B 61%, O 37%; bends B₂O₅ groups"}, {"frequency_cm-1": 679, "symmetry": "B2", "area_percent_of_strongest": null, "kinetic_energy_and_motion": "B 63%, O 37%; bends B₂O₅ groups"}, {"frequency_cm-1": 679, "symmetry": "A1", "area_percent_of_strongest": null, "kinetic_energy_and_motion": "B 62%, O 37%; bends B₂O₅ groups"}, {"frequency_cm-1": 720, "symmetry": "B2", "area_percent_of_strongest": null, "kinetic_energy_and_motion": "O 79%, B 21%; bends B₂O₅ groups"}, {"frequency_cm-1": 722, "symmetry": "A1", "area_percent_of_strongest": null, "kinetic_energy_and_motion": "O 81%, B 18%; bends B₂O₅ groups"}, {"frequency_cm-1": 849, "symmetry": "A1", "area_percent_of_strongest": null, "kinetic_energy_and_motion": "O 94%; stretches Sb–O"}, {"frequency_cm-1": 851, "symmetry": "B2", "area_percent_of_strongest": null, "kinetic_energy_and_motion": "O 94%; stretches Sb–O"}, {"frequency_cm-1": 899, "symmetry": "A1", "area_percent_of_strongest": null, "kinetic_energy_and_motion": "O 79%, B 21%; stretches B–O symmetrically"}, {"frequency_cm-1": 914, "symmetry": "B2", "area_percent_of_strongest": null, "kinetic_energy_and_motion": "O 79%, B 18%; stretches B–O symmetrically"}, {"frequency_cm-1": 1061, "symmetry": "B1", "area_percent_of_strongest": null, "kinetic_energy_and_motion": "O 95%; stretches B–O symmetrically"}, {"frequency_cm-1": 1069, "symmetry": "A2", "area_percent_of_strongest": null, "kinetic_energy_and_motion": "O 95%; stretches B–O"}, {"frequency_cm-1": 1217, "symmetry": "B1", "area_percent_of_strongest": null, "kinetic_energy_and_motion": "B 58%, O 42%; stretches B–O antisymmetrically"}, {"frequency_cm-1": 1243, "symmetry": "A2", "area_percent_of_strongest": null, "kinetic_energy_and_motion": "B 58%, O 41%; stretches B–O"}, {"frequency_cm-1": 1296, "symmetry": "A2", "area_percent_of_strongest": null, "kinetic_energy_and_motion": "B 72%, O 28%; stretches B–O antisymmetrically"}, {"frequency_cm-1": 1318, "symmetry": "A1", "area_percent_of_strongest": null, "kinetic_energy_and_motion": "B 74%, O 26%; stretches B–O"}, {"frequency_cm-1": 1336, "symmetry": "B1", "area_percent_of_strongest": null, "kinetic_energy_and_motion": "B 71%, O 29%; stretches B–O antisymmetrically"}, {"frequency_cm-1": 1356, "symmetry": "B2", "area_percent_of_strongest": null, "kinetic_energy_and_motion": "B 71%, O 29%; stretches B–O symmetrically"}, {"frequency_cm-1": 1397, "symmetry": "A1", "area_percent_of_strongest": null, "kinetic_energy_and_motion": "B 68%, O 32%; stretches B–O"}, {"frequency_cm-1": 1499, "symmetry": "B2", "area_percent_of_strongest": null, "kinetic_energy_and_motion": "B 67%, O 33%; stretches B–O antisymmetrically"}], "optical_modes_by_where_symmetry_allows_them": {"Raman": "13A2", "Raman and infrared": "16A1 + 12B1 + 16B2"}, "mean_electronic_permittivity": 2.78}, "structure": {"cell": {"a": 7.381, "b": 3.837, "c": 9.429}, "sites": [["Rb", "2a", 0, 0.0619, 0], ["Sb", "2a", 0, 0.3762, 0.4045], ["B", "4b", 0.1698, 0.5181, 0.6858], ["O", "2a", 0, 0.5459, 0.7502], ["O", "2a", 0, 0.8769, 0.4064], ["O", "4b", 0.1852, 0.356, 0.2561], ["O", "4b", 0.1928, 0.3862, 0.5527]], "relaxed_in": "r²SCAN", "starting_structure": "a calculated one from the Materials Cloud three-dimensional crystals database, as copied in the data set Massive Atomic Diversity"}, "ground_state": {"method": "r²SCAN", "program": "dft", "energy_above_hull_meV_per_atom": 25, "magnetic_order": "none"}, "notes_on_the_results": {"notes": ["By the unsettled areas, the line of largest area above 50 cm⁻¹, at 569 cm⁻¹ and of symmetry A1, has an efficiency of 35.5 × 10⁻⁹ per cm and steradian, and 16% of the area of all the transverse lines above 50 cm⁻¹. Together, they have 217 × 10⁻⁹ per cm and steradian.", "The line at 899 cm⁻¹ is 77% as strong as the strongest, so the calculation's error could make them change places.", "No strongest line or area counts as a value, since the structure is unstable as calculated.", "In the vibration at 569 cm⁻¹, with the largest move of an atom taken as 0.1 Å, the first-order changes of length include 0.00 to +0.02 Å for B–O (1.35 to 1.40 Å long, and changing most at 1.40), −0.06 to +0.11 Å for Sb–O (1.92 to 1.99 Å long, and changing most at 1.99) and −0.06 to −0.01 Å for Rb–O (2.89 to 3.14 Å long, and changing most at 2.89).", "For the three strongest lines by the unsettled areas, the sites with at least 15% of the kinetic energy are: O4 (58%) and O3 (16%) in the A1 line at 569 cm⁻¹; O3 (33%), O4 (33%) and B (21%) in the A1 line at 899 cm⁻¹; O1 (38%), O4 (29%) and B (18%) in the A1 line at 722 cm⁻¹. An element's sites are numbered in the structure's order.", "An imaginary frequency means that in r²SCAN the crystal would distort along that vibration. Moving the atoms along the vibration at 58i cm⁻¹ would lower the space group to P2_1.", "Polar modes are given at their transverse frequencies, with only the Raman area that is scattered within about 15 cm⁻¹ of those. Their longitudinal and oblique waves scatter at other frequencies, up to 1510 cm⁻¹, and are left out of the lines, the total and the shares.", "The remaining notes are on the crystal's structure and ground state.", "The crystal lies 25 meV per atom above another structure of this formula, a measured one (COD 7224085) in space group Cc."]}, "run_times": {"this_property": ["r²SCAN DFPT Γ-point phonons, permittivity and Born charges with their ground state (20 atoms, 36 k-points, further k-points of its own for the field's response): 1.8 min on 4 vCPUs (AMD EPYC 9R45).", "r²SCAN DFPT Raman tensors and χ⁽²⁾ with their ground state (20 atoms, 24 k-points, 54-point k-mesh for the density and further k-points of its own for the field's response): 52 s on 16 vCPUs (AMD EPYC).", "Together these used 21 vCPU-minutes."]}}